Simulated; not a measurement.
{"formula": "Hf4CoP", "space_group": "P4/mcc", "property": "surface energy and work function", "of": {"face": "(1 0 0)", "terminations": ["P, with Hf at 1.08 Å beneath it as cut", "Hf, with Hf at 1.09 Å and Co at 2.08 Å beneath it as cut"]}, "method": {"name": "r²SCAN on a slab", "program": "dft", "known_error": "In our r²SCAN tests, work functions were 0.2 eV too low on average and up to 0.7 (37 faces of 16 crystals), and five elements' mean surface energies within 21% of measurement; compounds' are untested."}, "notes": ["The surface stress is rough: in our test on one face of a metal, it went from 0.8 to 1.9 N/m with the mesh and the thickness.", "The cut breaks 29.6 Hf–Hf (2.93 to 3.44 Å) and 23.6 Hf–P (2.76 Å) bonds per nm², for the two new faces together.", "The slab's two sides differ, so its energy and stress are their means, and any pair of numbers is in the order of the terminations.", "The slab is bare and stoichiometric. A learned potential (PET-OMat) chose its cut and starting positions, from which r²SCAN relaxed it, with its middle held. A reconstruction may have been missed, and no other thickness was tried.", "The values leave out spin–orbit coupling.", "The remaining notes are on the crystal's structure and ground state.", "r²SCAN puts the magnetic metals Cr, Fe and Co too low in energy beside many of their compounds, so one that has been made can seem unstable, most of all where that element is among its competing phases."], "structure": {"cell": {"a": 6.318, "c": 5.356}, "sites": [["Hf", "8m", 0.1577, 0.3296, 0], ["Co", "2a", 0, 0, 0.25], ["P", "2c", 0.5, 0.5, 0.25]], "relaxed_in": "r²SCAN", "starting_structure": "a calculated one from the Materials Project", "slab": {"atoms": 24, "thickness_A": 12.6, "surface_cell": {"a": 5.36, "b": 6.32, "gamma": 90.0}}}, "values": {"mean_surface_energy_J_per_m2": 1.97, "work_function_eV": [4.57, 3.62], "mean_tensile_surface_stress_averaged_over_directions_N_per_m": 0.7, "outer_atoms_move_out_from_slab_middle_A": [{"P": -0.14}, {"Hf": -0.13}]}, "ground_state": {"method": "r²SCAN", "program": "dft", "energy_above_hull_meV_per_atom": 101, "magnetic_order": "none"}, "notes_on_the_results": {"notes": ["Another cut of this face gives 1.73 J/m²."]}, "run_times": {"this_property": ["The learned potential PET-OMat, first guess at the structure, which DFT may not use (12 atoms): 10 s on 4 vCPUs (AMD EPYC).", "The learned potential PET-OMat, screening and relaxations of candidate slabs, 3 runs (at most 112 atoms): from 52 s (1 face) to 3.7 min (13 faces) on 16 vCPUs (AMD EPYC), summing to 5.8 min.", "r²SCAN relaxation in a fixed cell, 5 runs (cell with vacuum): from 59 s (24 atoms, 36 k-points, 6 steps) to 2.7 min (48 atoms, 18 k-points, 7 steps) on 16 vCPUs, summing to 7.9 min.", "r²SCAN single point, 10 runs: from 18 s (12 atoms, 1,053 k-points) to 2.7 min (48 atoms, 55 k-points, cell with vacuum) on 16 vCPUs, summing to 12 min.", "Together these used 7.0 vCPU-hours.", "These runs were for 5 cuts of its faces together."]}}